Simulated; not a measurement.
{"formula": "Ti5VZn4", "space_group": "P4/mmm", "property": "magnetocrystalline anisotropy and orbital moments", "method": {"name": "r²SCAN with spin–orbit coupling, in the projected form, by second variation, summed by tetrahedra", "program": "dft", "known_error": "On 20 ferromagnetic metals in our tests, given their measured structures and orders, it had the measured easy direction for 16 and the anisotropy constant within a factor of two for 10, but another order can reverse its sign. r²SCAN has no unique form for spins that can tilt. On 60 random magnets with small cells, in the DFT code but with smearing, older PAW data and coarser k-meshes, the spin–orbit part in its multicollinear form, which we trust less, differed from the projected form's by a median of 21%, and had the other sign for 6. In the projected form, second variation came within 10% of self-consistent runs for 56 of the 58 of those that had both."}, "notes": ["In the calculated order, spins are opposed in all of the V–V pairs at 3.14 Å and in none at 4.43 Å. The real crystal's pattern can be another.", "The anisotropy is for 0 K, and includes the dipolar energy. We haven't tested the orbital moments against measurements.", "The remaining notes are on the crystal's structure and ground state.", "r²SCAN can give a metal moments that are too large, or that the real one lacks, and can choose the wrong order."], "structure": {"cell": {"a": 3.136, "c": 15.666}, "sites": [["Ti", "1a", 0, 0, 0], ["Ti", "2g", 0, 0, 0.1984], ["Ti", "2g", 0, 0, 0.3988], ["V", "1d", 0.5, 0.5, 0.5], ["Zn", "2h", 0.5, 0.5, 0.0989], ["Zn", "2h", 0.5, 0.5, 0.2988]], "relaxed_in": "r²SCAN", "starting_structure": "a calculated one from the Alexandria database"}, "values": {"anisotropy_constant_MJ_per_m3": 0.033, "anisotropy_energy_meV_per_magnetic_atom": 0.032, "easy_axis": "c", "direction_is_clear_of_the_k_point_error": true, "orbital_moments_μB": {"spins along c": {"V": -0.023}, "spins along a": {"V": -0.02}}}, "ground_state": {"method": "r²SCAN", "program": "dft", "energy_above_hull_meV_per_atom": 16, "magnetic_order": "antiferromagnetic"}, "notes_on_the_results": {"notes": ["Spin–orbit coupling is added to the collinear state by second variation. In r²SCAN the spin moments within atomic spheres are V ±1.92 μB.", "The easy axis is c. Spins at right angles to it, along a, cost 0.0319 meV per magnetic atom more, so K = 0.0332 MJ/m³, to within about 0.0014 from the k-points and how they are summed.", "In meV per magnetic atom, the energy along a less that along c is made of +0.0145 from spin–orbit coupling in second variation with smearing, −0.0024 from removing the smearing and +0.0198 from the dipolar fields between the atoms (without a sample's shape). Half the change in each element's spin–orbit energy is Ti +0.0288, V −0.0153, Zn +0.0010. That splits what two elements cause together equally between them, and would add up to the first part if second order were exact.", "Orbital moments are means over a site's atoms, projected on orthogonalised (Löwdin) atomic orbitals, in second variation, and positive where parallel to the atom's spin.", "The dipolar part is summed over the spin density of the run without spin–orbit coupling. It leaves out each atom's field on itself, taking an atom to be all the points that lie nearest to it. With touching spheres as the atoms, it would be +0.0201 meV per magnetic atom, in place of +0.0198.", "In its projected form, r²SCAN sees the spin density only along the direction that is being tested, so a tilt of the spins away from that direction has no exchange field.", "The finest k-mesh has 1,152 points. The directions' energies are summed on it by tetrahedra, which have no smearing but converge more slowly with the k-mesh. The density, the spin and orbital moments and the elements' shares have a Gaussian smearing of 0.1 eV. The PAW data and the cutoff, of 429 eV, are the defaults of the DFT code.", "The remaining notes are on the crystal's structure and ground state.", "Against the structure on which the magnetic orders were first compared, the lowest one's relaxation shifts atoms by up to 0.07 Å."]}, "run_times": {"this_property": ["r²SCAN single point (20 atoms, 144 k-points, spin-polarised): 22 s on 8 vCPUs (Intel Xeon).", "NumPy and SciPy, dipolar sum over the spin density: 9 s on 8 vCPUs (Intel Xeon).", "r²SCAN single point with force-theorem magnetic anisotropy, continued from the converged state (20 atoms, 144 k-points, 1,152-point k-mesh for the non-self-consistent bands, spin-polarised): 3.6 min on 8 vCPUs (Intel Xeon).", "Together these used 33 vCPU-minutes."]}}